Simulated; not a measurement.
{"film": "amorphous In–Ga–Zn oxide (In:Ga:Zn = 2:3:1)", "defect": "one H in an oxygen vacancy", "method": "Plane-wave PAW DFT in VASP 6.6.1, with the potentials In_d, Ga_d_GW, Zn, O and H, at 450 eV, in a periodic amorphous cell of about 72 metal atoms, made self-consistent at the one k-point (¼, ¼, ¼). Each run begins with a rough one in PBEsol, which in a charged cell gives a BRMIX warning, as it starts from neutral atoms. Every run is a single point at a structure that r²SCAN relaxed in our DFT code, in a cell that a learned potential had quenched. A defect's structure is a minimum from a search about one site. It needn't be the lowest there, nor its charge the stable one. The cell has one defect for about 100 O, and a uniform background cancels any charge. Its O are matched to the perfect film's by the least movement, which also names any vacant site, and a distance from the defect is from the nearest of that site and its H. r²SCAN and LAK are meta-GGAs, and HSE06 is a screened hybrid. A quadrupole coupling, as NMR sees it, is C_Q = eQV_zz/h, where V_zz is the largest principal value in size of the electric field gradient at the nucleus, with the atoms at rest and no spin. η is that tensor's asymmetry, from 0 to 1, and near 1 the sign of C_Q means little. Q is 2.85783 for ²H, −25.58 for ¹⁷O, 772 for ¹¹⁵In, 107 for ⁷¹Ga and 122 for ⁶⁷Zn, in mb (Pyykkö, Mol. Phys. 116, 1328, 2018), the last good to 8%. The cores are frozen, so their polarisation is left out. The atoms described are any H, any hydroxyl's O, the nearest metal to any H on metal and, where electrons are trapped, the nearby metal or pair of metals whose spheres gain most s electrons in r²SCAN. Beside an H, those must also match the metals that hold the electrons in our DFT code. If that leaves no O or no metal, the most changed one is added, which is that within 4 Å whose 1s level the defect moves most, up or down. In, Ga and Zn count as bonded to O within 2.65, 2.35 and 2.5 Å, and to H within 2.45, 2.2 and 2.25, and H to O within 1.3.", "film's_making": "The film is modelled by 8 cubic, periodic and stoichiometric cells of 174 atoms, with no surface and no hydrogen of their own. A learned potential cooled each from a melt, at 10 K/ps from 1,900 to 700 K, at no pressure. r²SCAN relaxed the cells to zero pressure, though a cube keeps a shear stress of about 1 GPa, and aged them: it put a vacancy (neutral, and +2) or a proton at each O, or a hydride beside each metal atom, relaxed, undid that and relaxed again, and kept any form that was over 0.04 eV lower with no O–O or metal–metal bond. A wider search can still find lower ones. A sputtered or ALD film isn't made so, and its structure may differ.", "known_errors": "Against PySCF's r²SCAN with all electrons in 11 small molecules, the gradients at In, Ga and Zn were on average 10 to 12% too small with the usual potentials, and 2 to 4% with semicore ones, which free the next s and p shells. With either they were about 4% too small at O, and 3% too large at H. In four cells of amorphous InGaZnO₄, semicore potentials raised In's by 10%, Ga's by 9% and Zn's by 4%. No value here is corrected for that. In five defects' cells with the usual potentials, a cutoff of 600 eV or four k-points moved an element's in r²SCAN by under 1% on average. No larger cell was tried, and no second code has repeated a film.", "lab_check": "Against seven measured couplings of Zn, Ga and O in crystalline oxides and hydroxides, r²SCAN's median miss was 20%, which misses our bar of 15%, LAK's 20% and HSE06's 18%. r²SCAN's were 20 to 26% too small at three Ga, 43% at the one Zn, and up to 17% too large at three O. With semicore potentials, which we tried afterwards, its median miss was 18%. We found none at In or H, or in a film.", "series": "Quadrupole couplings: single H atoms in oxygen vacancies in amorphous In–Ga–Zn oxide (In:Ga:Zn = 2:3:1)", "cell": {"name": "cell 4, site 97", "atoms_with_no_defect": "In24 Ga36 Zn12 O102", "side_Å": 13.04, "film's_density_g/cm³": 5.81}, "charge": "−1", "hydrogen_is": "H on metal", "metals_about_the_vacant_site_in_the_perfect_film": "In3Ga", "atoms_within_4_Å_of_the_defect_or_described_below,_by_their_numbers_in_this_cell,_xyz_in_Å": "the vacant site: -0.32 -0.06 -0.25; H 173: 0.00 0.00 0.00; Ga 43: 0.70 0.42 1.37; O 156: -0.90 -0.51 -2.10; In 1: 1.17 -1.68 -0.81; In 8: -0.36 1.46 -2.04; In 22: -2.35 -1.26 -0.77; O 80: 2.26 -0.73 0.66; O 154: -1.25 0.84 1.95; O 119: -0.62 -2.70 -0.33; O 165: -0.89 2.59 -0.22; Ga 39: -2.23 1.75 0.66; O 77: -3.10 0.69 -0.60; O 120: 1.50 2.07 1.46; O 112: 1.69 -0.48 -2.42; O 146: 1.11 -0.31 3.03; O 132: -2.80 -1.60 1.29; O 115: 1.53 2.23 -1.89; Ga 45: -2.40 -0.41 2.66; Ga 35: 3.25 2.07 0.93; In 0: -2.35 -1.07 -3.86; In 5: -3.66 1.19 -2.86", "about_this_form": ["A wider search in r²SCAN has since found a lower form at this site and charge.", "In r²SCAN this form's highest filled level lies over the conduction edge or within 0.3 eV of it, so in a larger cell the band may take its electrons.", "Its H is bonded as at charge +1, and metals nearby trap the two further electrons. Except in Ga-rich films with no In, such forms nearly always lie over their site's form at +1 in HSE06, even with the Fermi level at the conduction edge.", "The film doesn't go back once this defect is undone, so its changes include a lasting rearrangement."], "nuclei": [{"nucleus": "²H of atom 173", "is": "an H on metal", "neighbours_(and_how_many_O_each_metal_has)": "Ga at 1.60 Å (4 O), In at 2.20 Å (4 O); nearest O at 2.34 and 2.46 Å", "C_Q_MHz": {"r²SCAN": 0.06, "LAK": 0.063, "HSE06": 0.06}, "η": {"r²SCAN": 0.32, "LAK": 0.33, "HSE06": 0.32}}, {"nucleus": "¹⁷O of atom 156", "is": "the most changed O within 4 Å", "neighbours_(and_how_many_O_each_metal_has)": "In at 2.04 Å (5 O), In at 2.10 Å (6 O), In at 2.34 Å (4 O)", "from_the_defect_Å": 1.99, "in_the_perfect_film": "In at 2.07 Å (5 O), In at 2.13 Å (6 O), In at 2.14 Å (6 O), In at 2.30 Å (6 O)", "moved_from_there_Å": 1.3, "in_the_perfect_film_in_r²SCAN": {"C_Q_MHz": -3.4, "η": 0.76}, "C_Q_MHz": {"r²SCAN": -4.41, "LAK": -4.24, "HSE06": -4.72}, "η": {"r²SCAN": 0.4, "LAK": 0.41, "HSE06": 0.43}}, {"nucleus": "⁷¹Ga of atom 43", "is": "the nearest metal to an H on metal", "neighbours": "O at 1.84, 1.85, 2.06 and 2.09 Å; H at 1.60 Å; nearest metal Zn at 2.98 Å", "from_the_defect_Å": 1.6, "in_the_perfect_film": "O at 1.85, 1.95, 1.95, 1.98 and 1.99 Å; nearest metal Zn at 2.97 Å", "moved_from_there_Å": 0.19, "in_the_perfect_film_in_r²SCAN": {"C_Q_MHz": -7.1, "η": 0.92}, "C_Q_MHz": {"r²SCAN": -24.8, "LAK": -24.8, "HSE06": -25.3}, "η": {"r²SCAN": 0.88, "LAK": 0.9, "HSE06": 0.9}}, {"nucleus": "¹¹⁵In of atom 0", "is": "a metal with a share of the trapped electrons", "neighbours": "O at 2.17, 2.17, 2.18 and 2.34 Å; nearest metal In at 2.80 Å", "from_the_defect_Å": 4.26, "in_the_perfect_film": "O at 2.03, 2.07, 2.10, 2.18 and 2.38 Å; nearest metal Zn at 2.97 Å", "moved_from_there_Å": 0.37, "s_electrons_gained_in_r²SCAN": 0.12, "in_the_perfect_film_in_r²SCAN": {"C_Q_MHz": -302, "η": 0.85}, "C_Q_MHz": {"r²SCAN": -210, "LAK": -230, "HSE06": -227}, "η": {"r²SCAN": 0.66, "LAK": 0.59, "HSE06": 0.62}}, {"nucleus": "¹¹⁵In of atom 5", "is": "a metal with a share of the trapped electrons", "neighbours": "O at 2.11, 2.21, 2.23, 2.37 and 2.38 Å; nearest metal In at 2.80 Å", "from_the_defect_Å": 4.42, "in_the_perfect_film": "O at 2.05, 2.14, 2.17, 2.24, 2.29 and 2.30 Å; nearest metal Zn at 3.04 Å", "moved_from_there_Å": 0.27, "s_electrons_gained_in_r²SCAN": 0.12, "in_the_perfect_film_in_r²SCAN": {"C_Q_MHz": -214, "η": 0.9}, "C_Q_MHz": {"r²SCAN": -328, "LAK": -345, "HSE06": -348}, "η": {"r²SCAN": 0.28, "LAK": 0.26, "HSE06": 0.28}}], "other_atoms_within_4_Å": {"columns": "the atom (and its neighbours), its distance from the defect in Å, C_Q in MHz in the perfect film in r²SCAN, the same here in r²SCAN, LAK and HSE06, and η here in r²SCAN", "rows": ["In 1 (4 O and 1 H, was 5 O) 2.20 -53 -94 -95 -97 0.76", "In 8 (5 O, was 6 O) 2.35 -234 -321 -319 -339 0.78", "In 22 (6 O) 2.41 -133 260 258 271 0.52", "O 80 (In2Ga) 2.46 2.66 2.26 2.00 -2.43 0.96", "O 154 (Ga3, was Ga3Zn) 2.47 4.52 4.46 4.19 4.65 0.16", "O 119 (In3Zn) 2.65 -3.88 -3.90 -3.61 -4.18 0.19", "O 165 (InGa2) 2.72 5.48 5.72 5.44 5.87 0.26", "Ga 39 (4 O) 2.78 -13.2 -11.9 -11.8 -12.4 0.59", "O 77 (In2GaZn) 2.90 3.53 3.40 3.20 3.59 0.75", "O 120 (Ga2Zn) 2.94 5.77 5.78 5.40 5.96 0.48", "O 112 (In2Ga, was In3Ga) 2.98 2.49 5.07 4.79 5.29 0.52", "O 146 (InGaZn, was In2GaZn) 3.24 5.65 5.17 4.74 5.42 0.21", "O 132 (In2GaZn) 3.29 -4.68 -4.19 -4.04 -4.36 0.53", "O 115 (In2Ga) 3.30 5.15 5.28 4.93 5.49 0.23", "Ga 45 (4 O) 3.59 12.3 -7.6 -7.7 -7.9 0.63", "Ga 35 (4 O) 3.96 17.0 18.4 18.4 19.3 0.62"]}, "run_times": ["r²SCAN ground state, with core levels and field gradients, in VASP, 2 runs (174 atoms): 576 to 665 s each on 16 vCPUs (AMD EPYC, Intel Xeon).", "LAK ground state, with core levels and field gradients, in VASP (174 atoms): 836 s on 16 vCPUs (Intel Xeon).", "HSE06 ground state, with core levels and field gradients, in VASP (174 atoms): 3,332 s on 16 vCPUs (Intel Xeon)."]}